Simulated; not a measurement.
{"formula": "CaPtZn2", "space_group": "Cmcm", "property": "Bader charges", "method": {"name": "r²SCAN, with Bader's analysis of the density", "program": "our DFT code", "known_error": "In our tests on over 100 crystals, our DFT code's and VASP's mean charges of an element differed by 0.01 e in the median, and by about 0.3 e at most, in perchlorates, where our DFT code's match a calculation with all the electrons."}, "notes": ["A Bader charge is not an oxidation state: in a salt it's usually smaller, and in an alloy it also counts how the atoms share the space.", "Our own script averages the atoms' charges, and gives any maximum of the density on a bond between two like atoms of a non-metal or metalloid to those atoms.", "Electrons between the atoms, as in an electride, count as an atom's unless the density has a maximum there.", "The values leave out spin–orbit coupling."], "values": {"mean_charges_e": {"Ca": 1.4, "Pt": -1.44, "Zn": 0.02}, "mean_basin_volumes_Å3": {"Ca": 13.6, "Pt": 26.4, "Zn": 17.7}}, "structure": {"cell": {"a": 4.259, "b": 10.055, "c": 7.047}, "sites": [["Ca", "4c", 0, 0.0723, 0.25], ["Pt", "4c", 0, 0.7853, 0.25], ["Zn", "8f", 0, 0.3574, 0.0594]], "relaxed_in": "r²SCAN", "starting_structure": "a guess, made by putting other elements into a structure that a learned potential had relaxed, and scaling its cell"}, "ground_state": {"method": "r²SCAN", "program": "our DFT code", "energy_above_hull_meV_per_atom": 26, "magnetic_order": "none"}, "notes_on_the_results": {"notes": ["The remaining notes are on the crystal's structure and ground state.", "Another structure of this formula, one from OQMD in space group Pnma, lies 24 meV per atom below the crystal."]}, "run_times": {"this_property": ["Our DFT code, r²SCAN single point with Bader charges (8 atoms, 600 k-points): 48 s on 4 vCPUs (Intel Xeon)."]}}